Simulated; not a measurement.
{"formula": "Tl3PaI2Br6", "space_group": "C2/m", "property": "electric field gradients and quadrupole couplings", "method": {"name": "r²SCAN+rVV10", "program": "dft", "known_error": "In our tests on 74 crystals, 83 quadrupole couplings of various elements lay typically 10% from the measured ones, and within 25% four times in five, though small ones can be far off."}, "notes": ["The gradients are for atoms at rest. Vzz is the tensor's principal value of largest size. A coupling is the size of eQVzz/h, for the isotope's tabulated quadrupole moment Q (Stone, IAEA, INDC(NDS)-0833, 2021). A site's number counts its element's sites in the structure's order.", "Spin–orbit coupling is left out, which can move the gradients at and beside Tl, Pa and I. In our tests it moved some heavy elements' by next to nothing, and Bi's in Bi₂Se₃ by over half.", "We haven't compared a gradient at Tl1 and Tl2 with measurement, so the known error doesn't cover it.", "The remaining notes are on the crystal's structure and ground state.", "Few compounds of Pa have been made, so a missing competing phase is likelier than usual.", "The ground state's two gaps alone don't show whether spin–orbit coupling has inverted the bands.", "Where empty 5f levels set the gap, that in r²SCAN+rVV10 can be far narrower than a hybrid functional's, and we haven't tested it against measurement.", "With spin–orbit coupling a gap in r²SCAN+rVV10 is usually too narrow, unless the bands are inverted, so it needn't be nearer the real one than the gap without."], "caution": "Some of these results are doubtful; see the notes after them.", "values": {"sites": {"Tl1": {"Vzz_1e21_V_per_m2": -23.1, "asymmetry": 0.37}, "Tl2": {"Vzz_1e21_V_per_m2": -22.5, "asymmetry": 0.29}, "Pa": {"Vzz_1e21_V_per_m2": null}, "I": {"Vzz_1e21_V_per_m2": 8.31, "asymmetry": 0.08, "isotope": "127I", "quadrupole_coupling_size_MHz": 138, "highest_NQR_line_MHz": 41.4}, "Br1": {"Vzz_1e21_V_per_m2": 6.62, "asymmetry": 0.19, "Vzz_axis": "at 15° to its shortest bond (to Pa)", "isotope": "79Br", "quadrupole_coupling_size_MHz": 49.4, "highest_NQR_line_MHz": 24.9}, "Br2": {"Vzz_1e21_V_per_m2": 8.31, "asymmetry": 0.81, "Vzz_axis": "towards a neighbouring Pa", "isotope": "79Br", "quadrupole_coupling_size_MHz": 62.1, "highest_NQR_line_MHz": 34.3}}}, "structure": {"cell": {"a": 17.011, "b": 9.072, "c": 6.18, "beta": 90.4}, "sites": [["Tl", "2a", 0, 0, 0], ["Tl", "4f", 0.25, 0.25, 0.5], ["Pa", "2d", 0, 0.5, 0.5], ["I", "4i", 0.1913, 0, 0.1271], ["Br", "4i", 0.3716, 0, 0.7554], ["Br", "8j", 0.0722, 0.2877, 0.7395]], "relaxed_in": "r²SCAN+rVV10", "starting_structure": "a calculated one from the Alexandria database"}, "ground_state": {"method": "r²SCAN+rVV10", "program": "dft", "energy_above_hull_meV_per_atom": 58, "magnetic_order": "none"}, "notes_on_the_results": {"notes": ["In 10²¹ V/m², Vzz comes out as +10.8 (asymmetry 0.78) at Pa. That isn't given as a value, since the f shell may be partly filled, and this calculation can't be relied on for which of its orbitals are filled.", "By Löwdin's projections, Br1's p orbital along the axis of Vzz holds 1.65 electrons, and the two across it 1.75 each on average; Br2's p orbital along the axis of Vzz holds 1.65 electrons, and the two across it 1.77 each on average. These counts move charge from anions to cations, so they compare only between sites with like neighbours, and to about 0.03 electron. In our tests an imbalance of under 0.2 electron followed the gradient poorly.", "Where the asymmetry is near 1, Vzz's sign and axis say little."]}, "run_times": {"this_property": ["r²SCAN+rVV10 single point with electric field gradients (12 atoms, 90 k-points): 12 s on 16 vCPUs (AMD EPYC).", "r²SCAN+rVV10 single point (12 atoms, 90 k-points): 13 s on 16 vCPUs (AMD EPYC).", "Together these used 6.7 vCPU-minutes."]}}